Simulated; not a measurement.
{"formula": "BeO", "space_group": "P6_3mc", "property": "the gap in a hybrid whose exact exchange follows the crystal's screening at every distance", "method": {"name": "a range-separated dielectric-dependent hybrid, starting from the crystal as relaxed in r²SCAN", "program": "dft", "run_in": "DD-RSH-CAM", "in_general": "DD-RSH-CAM (Chen et al., 2018, Phys. Rev. Materials 2, 073803) has full exact exchange at short range, and at long range a share 1/ε∞, by r²SCAN. Elements beyond Ni bring spin–orbit coupling, except beside some lanthanides. Zero-point motion is omitted. On 37 semiconductors without O or Cu, at measured cells, its mean error was 0.16 eV, and plain HSE06's 0.22. Many oxides' gaps are 0.5 to 1 eV too wide. The DFT code gives the permittivity, the screening and the levels. Our own scripts fit the range, and find the band edges, taking levels between the k-mesh's points from a like hybrid of shorter range.", "caveats": ["DD-RSH-CAM tends to overestimate gaps over 10 eV. In our tests four that it put at 13.7 to 23.7 eV were 0.6 to 2.1 eV too wide, with zero-point motion allowed for."]}, "notes": ["The DFT code calculated the crystal as relaxed in r²SCAN, with no atom moved, and made its orbitals self-consistent in the dielectric-dependent hybrid DD-RSH-CAM. Here its share of exact exchange falls from 100% at short range to 33.9% at long range, and the rest is PBE's. The share is half way down when two electrons are 0.31 Å apart.", "DD-RSH-CAM tends to overestimate gaps over 10 eV. In our tests four that it put at 13.7 to 23.7 eV were 0.6 to 2.1 eV too wide, with zero-point motion allowed for."], "structure": {"cell": {"a": 2.69, "c": 4.37}, "sites": [["Be", "2b", "1/3", "2/3", 0], ["O", "2b", "1/3", "2/3", 0.3777]], "relaxed_in": "r²SCAN", "starting_structure": "a measured one from the Crystallography Open Database"}, "values": {"band_gap_by_DD-RSH-CAM_in_eV": 11.71, "excess_of_the_least_direct_gap_over_the_band_gap_by_DD-RSH-CAM_in_eV": 0, "electronic_permittivity_by_r²SCAN": 2.95, "inverse_range_of_the_screening_in_Å⁻¹": 1.54}, "notes_on_the_results": {"notes": ["The share at long range is the inverse of the electronic permittivity, which by perturbation theory in r²SCAN is 2.95, the mean of the principal values 2.93, 2.93 and 2.98.", "The inverse range, μ = 1.54 Å⁻¹, is fitted to the screening, as calculated at 110 wavevectors in the random-phase approximation on r²SCAN's bands.", "Band gap in DD-RSH-CAM, without spin–orbit coupling: 11.71 eV, direct, at Γ."]}, "run_times": {"this_calculation": ["r²SCAN DFPT permittivity and Born charges with their ground state (4 atoms, 486 k-points): 9 s on 4 vCPUs (Intel Xeon).", "RPA@r²SCAN dielectric matrix at one q-point with its ground state (4 atoms, 18 k-points, 246 empty bands, 150 eV screening cutoff): 1 s on 4 vCPUs (Intel Xeon).", "DD-RSH-CAM single point (4 atoms, 245 k-points): 6 s on 16 vCPUs (Intel Xeon).", "Together these used 2.3 vCPU-minutes."]}}